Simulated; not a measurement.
{"formula": "Li4ScF7", "space_group": "F-43m", "property": "effective masses", "method": {"name": "r²SCAN without spin–orbit coupling or phonons, as the bare bands' conductivity masses, averaged over each edge's carriers at 300 K", "program": "The DFT code and BoltzTraP2 26.3.1"}, "notes": ["The distance to the next band is the least at one k-point, among the states within 0.1 eV of the edge.", "Values are capped at 50 mₑ. A heavier mass is only rough, and the interpolation's noise can make it far too light.", "The remaining notes are on the crystal's structure and ground state.", "The gap of a halide in r²SCAN is typically 25 to 35% too narrow, by our tests."], "caution": "Some of these results are doubtful; see the notes after them.", "values": {"electron_mass_mₑ": "over 50", "electron_density_of_states_mass_mₑ": "over 50", "conduction_bottom_at": "X", "distance_to_the_next_conduction_band_eV": 0.0, "hole_mass_mₑ": 11, "hole_density_of_states_mass_mₑ": 22, "effective_density_of_valence_states_at_300_K_per_cm3": 2.5e+21, "valence_top_at": "Γ", "distance_to_the_next_valence_band_eV": 0.0}, "structure": {"cell": {"a": 8.393}, "sites": [["Li", "16e", 0.3745, 0.3745, 0.3745], ["Sc", "4a", 0, 0, 0], ["F", "4c", 0.25, 0.25, 0.25], ["F", "24f", 0.2422, 0, 0]], "relaxed_in": "r²SCAN", "starting_structure": "a calculated one, made by putting other elements into a structure from the Materials Project or the Crystallography Open Database and relaxing it with the learned potential PET-OMat"}, "ground_state": {"method": "r²SCAN", "program": "dft", "energy_above_hull_meV_per_atom": 21, "magnetic_order": "none"}, "notes_on_the_results": {"notes": ["Electrons, whose edge lies at X: 65 mₑ in all directions. Their density-of-states mass, with all bands and valleys, is 53 mₑ. At the edge's own wavevector, the next band lies 0.08 eV higher. Among the states within 0.1 eV of the edge, that vertical distance falls to zero.", "Three bands meet at the valence top, to within 5 meV."], "on_the_method": {"known_error": "We have no test on bands as narrow as its electrons' and holes', whose masses depend strongly on the functional, and whose real carriers often hop as small polarons."}}, "run_times": {"this_property": ["r²SCAN single point with band energies, 2 runs (12 atoms, 4×4×4 k-mesh): 10 s (bands at 20 k-points) and 25 s (bands at 68 k-points) on 4 vCPUs (Intel Xeon).", "r²SCAN single point with band energies, 2 runs (12 atoms, 4×4×4 k-mesh, bands at 320 k-points): 12 to 15 s each on 16 vCPUs (Intel Xeon).", "BoltzTraP2, band interpolation and Boltzmann transport (12 atoms, 9 bands, 60 irreducible k-points): 6 s on 4 vCPUs (AMD EPYC).", "Together these used 9.9 vCPU-minutes."]}}